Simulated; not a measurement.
{"formula": "Pd5GeSb", "space_group": "P4/mmm", "property": "plasma frequency and Fermi velocity", "method": {"name": "r²SCAN", "program": "The DFT code and BoltzTraP2 26.3.1", "known_error": "In our tests on 28 metals, its plasma frequencies missed the measured ones by 13% in the median and were mostly too high, most of all in the magnets Fe and FeSn, at 1.7 and 2.6 times the measured."}, "notes": ["BoltzTraP2 interpolated the bands from 175 irreducible k-points. The sums over the Fermi surface are at 300 K, without spin–orbit coupling. The plasma frequency is Drude's, unscreened. All electrons are taken to have one mean free path λ, which isn't calculated. Correlations that make electrons heavier are left out."], "values": {"plasma_frequency_eV": 4.25, "rms_fermi_velocity_1e5_m_per_s": 5.41, "resistivity_times_mean_free_path_1e-16_ohm_m2": 15.6, "lowest_plasma_frequency_eV": 4.11, "highest_plasma_frequency_eV": 4.32, "resistivity_times_mean_free_path_along_best_axis_1e-16_ohm_m2": 14.9, "resistivity_times_mean_free_path_along_worst_axis_1e-16_ohm_m2": 17.3}, "structure": {"cell": {"a": 4.022, "c": 7.025}, "sites": [["Pd", "1a", 0, 0, 0], ["Pd", "4i", 0, 0.5, 0.2884], ["Ge", "1b", 0, 0, 0.5], ["Sb", "1c", 0.5, 0.5, 0]], "relaxed_in": "r²SCAN", "starting_structure": "a calculated one, made by putting other elements into a structure from the Materials Project or the Crystallography Open Database and relaxing it with the learned potential PET-OMat"}, "ground_state": {"method": "r²SCAN", "program": "dft", "energy_above_hull_meV_per_atom": 17, "magnetic_order": "none"}, "notes_on_the_results": {"notes": ["The plasma frequency is 4.32 eV in the ab plane and 4.11 along c, with a root mean square of 4.25. On their own k-mesh, these sums have 0.38 states per eV and atom at the Fermi level.", "The resistivity times λ is 14.9 × 10⁻¹⁶ Ω m² in the ab plane and 17.3 along c, with a harmonic mean of 15.6."]}, "run_times": {"this_property": ["r²SCAN single point with band energies, 2 runs (7 atoms, 384 k-points): 15 s (bands at 75 k-points) and 16 s (bands at 175 k-points) on 4 vCPUs (AMD EPYC).", "r²SCAN single point with band energies (7 atoms, 384 k-points, bands at 320 k-points): 12 s on 16 vCPUs (AMD EPYC).", "BoltzTraP2, band interpolation and Boltzmann transport, 2 runs (7 atoms, 5 bands): 7 s (75 irreducible k-points) and 7 s (175 irreducible k-points) on 4 vCPUs (AMD EPYC).", "Together these used 6.2 vCPU-minutes."]}}